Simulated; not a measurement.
{"formula": "Zr2NbTe4", "space_group": "C2/m", "property": "relaxed structure and formation energy", "method": {"name": "r²SCAN+rVV10", "program": "dft"}, "notes": ["A learned potential took the relaxation's first steps, and DFT finished it. No distortion of lower symmetry was looked for, except any that an order of spins or orbitals brings, so the crystal may be unstable against one.", "The values with spin–orbit coupling rest on a further run, with no atom moved and the spins started along c. All the others leave it out.", "The hull is built from a list of measured and predicted phases of these elements, in the same method. Most of those were relaxed by a learned potential and then loosely by DFT, which in a few left the potential's cell as it was.", "In our tests the cohesive energies of 22 transition metals missed by 0.4 eV per atom on average, and a compound carries its elements' errors in proportion.", "The states at the Fermi level are averaged over about 0.1 eV.", "A label such as Te1 counts that element's sites, in the structure's order.", "The formation energy is relative to ω-Zr (lower in r²SCAN+rVV10 than its usual form), bcc Nb and trigonal Te.", "Our list of phases has no other structure of this formula, so none was compared.", "r²SCAN+rVV10 can give a metal moments that are too large, or that the real one lacks, and can choose the wrong order."], "caution": "Some of these results are doubtful; see the notes after them.", "structure": {"cell": {"a": 15.111, "b": 3.878, "c": 7.141, "beta": 117.14}, "sites": [["Zr", "4i", 0.2511, 0, 0.2907], ["Nb", "2a", 0, 0, 0], ["Te", "4i", 0.1055, 0, 0.4437], ["Te", "4i", 0.3697, 0, 0.0423]], "relaxed_in": "r²SCAN+rVV10", "before_relaxation": {"source": "a calculated one from the Alexandria database", "space_group": "C2/m", "cell": {"a": 15.117, "b": 3.811, "c": 7.235, "beta": 117.27}, "sites": [["Zr", "4i", 0.2513, 0, 0.2992], ["Nb", "2a", 0, 0, 0], ["Te", "4i", 0.1005, 0, 0.4366], ["Te", "4i", 0.3683, 0, 0.0436]]}}, "values": {"formation_energy_eV_per_atom": -0.864, "energy_above_hull_meV_per_atom": 58, "cohesive_energy_eV_per_atom": 4.97, "band_gap_eV": 0.0, "states_at_fermi_level_per_eV_per_atom": 0.38, "unenhanced_sommerfeld_coefficient_mJ_per_K2_per_mol_of_atoms": 0.89, "density_g_per_cm3": 7.01, "volume_Å3_per_atom": 26.6, "magnetic_order": "antiferromagnetic", "kind_of_order_is_decided_in_this_method": true, "net_moment_μB_per_formula_unit": 0.0, "formation_energy_with_spin_orbit_eV_per_atom": -0.856, "band_gap_with_spin_orbit_eV": 0.0, "states_at_fermi_level_with_spin_orbit_per_eV_per_atom": 0.38, "dimensions_of_bonding": 3, "is_polar": false, "nearest_neighbours_Å": {"Nb–Te": 2.82, "Zr–Te": 2.87}, "neighbours": {"Zr": "6 Te at 2.87 to 3.04 Å, 1 Nb at 3.39 Å and 2 Zr at 3.58 Å [ZrTe₆ octahedron, angles 81 to 103°]", "Nb": "6 Te (2 at 2.82 and 4 at 2.88 Å) and 2 Zr at 3.39 Å [NbTe₆ octahedron, angles 85 to 95°]", "Te1": "1 Nb at 2.82 Å and 3 Zr (1 at 2.87 and 2 at 2.88 Å)", "Te2": "2 Nb at 2.88 Å and 3 Zr (2 at 2.96 and 1 at 3.04 Å)"}, "shortest_distances_of_other_pairs_Å": {"Nb–Nb": 3.88}, "lowest_mixture_of_other_formulas": [{"formula": "Zr5Te8", "space_group": "C2/m", "share_of_atoms": 0.743, "formation_energy_eV_per_atom": -1.08, "structure_is_by_analogy": true}, {"formula": "Nb7Te6", "space_group": "P-1", "share_of_atoms": 0.236, "formation_energy_eV_per_atom": -0.485, "structure_is_from": "the Materials Project"}, {"formula": "Nb3Te", "space_group": "Pm-3n", "share_of_atoms": 0.021, "formation_energy_eV_per_atom": -0.263, "structure_is_from": "the Materials Project"}], "energy_above_that_mixture_meV_per_atom": 58}, "notes_on_the_results": {"notes": ["Through its 6 Te, Zr shares a face with 1 Nb, edges with 6 Zr, and corners with 6 Nb. Through its 6 Te, Nb shares faces with 2 Zr, edges with 2 Nb, and corners with 12 Zr.", "In its magnetic order, a distortion shifts atoms by up to 0.01 Å, which is averaged out in the structure that is given."], "on_the_method": {"known_error": "On compounds with a large volume per atom in our tests, it missed measured formation enthalpies by 0.06 eV per atom and volumes by 1.7% on average. Its competing phases and elements may have used any of our builds. Put on one zero, their energies agreed within 0.13 meV per atom in nine of ten, but about one magnetic run in fifty ended in another state."}}, "run_times": {"relaxation_and_ground_state": ["The learned potential PET-MAD, first guess at the structure, which DFT may not use (7 atoms): 11 s on 4 vCPUs (Intel Xeon).", "r²SCAN+rVV10 single point, 2 runs (7 atoms): 9 s (240 k-points, light settings) and 13 s (48 k-points, spin-polarised) on 4 vCPUs (AMD EPYC).", "r²SCAN+rVV10 single point, 14 runs (spin-polarised): from 9 s (7 atoms, 288 k-points, light settings) to 68 s (28 atoms, 90 k-points, light settings) on 16 vCPUs (AMD EPYC), summing to 5.4 min.", "r²SCAN+rVV10 relaxation, 3 runs (spin-polarised): from 19 s (7 atoms, 225 k-points, 7 steps) to 30 s (14 atoms, 5×5×5 k-mesh, 5 steps) on 16 vCPUs (AMD EPYC), summing to 76 s.", "r²SCAN+rVV10 single point with band energies (14 atoms, 320 k-points, bands at 373 k-points, spin-polarised): 1.8 min on 16 vCPUs (AMD EPYC).", "r²SCAN+rVV10 single point with density of states (14 atoms, 4×4×4 k-mesh, 8×8×8 k-mesh for the density of states, spin-polarised): 31 s on 16 vCPUs (AMD EPYC).", "r²SCAN+rVV10+SOC single point with density of states (14 atoms, 4×4×4 k-mesh, 8×8×8 k-mesh for the density of states): 2.1 min on 16 vCPUs (AMD EPYC).", "Together these used 3.0 vCPU-hours."]}}